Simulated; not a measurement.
{"formula": "FrBe2F5", "space_group": "C2", "property": "band gap", "method": {"name": "HSE06, without phonons or spin–orbit coupling, but for the values that name the coupling", "program": "dft"}, "notes": ["The change that spin–orbit coupling makes to the gap is from HSE06 made self-consistent with it.", "Coordinates of k are in the reciprocal axes of the conventional cell.", "The remaining notes are on the crystal's structure and ground state.", "Nearly all the compounds of Fr from which the hull is built are copies of like elements' compounds, so a missing competing phase is likelier than usual."], "structure": {"cell": {"a": 8.484, "b": 4.617, "c": 6.676, "beta": 93.84}, "sites": [["Fr", "2a", 0, 0, 0], ["Be", "4c", 0.1664, 0.5946, 0.5785], ["F", "2b", 0, 0.7171, 0.5], ["F", "4c", 0.1647, 0.4836, 0.7883], ["F", "4c", 0.2142, 0.3561, 0.4269]], "relaxed_in": "r²SCAN", "starting_structure": "a guess, made by putting other elements into another crystal's structure, with its cell estimated from like compounds, by learned potentials and a fit to DFT's volumes"}, "values": {"band_gap_eV": 8.82, "gap_type": "indirect", "valence_top_at": "zone-boundary point k = (0.5, 0.5, −0.5)", "conduction_bottom_at": "Γ", "least_direct_gap_eV": 8.98, "least_direct_gap_at": "Γ", "band_gap_with_spin_orbit_eV": 8.42, "least_direct_gap_with_spin_orbit_eV": 8.58}, "ground_state": {"method": "r²SCAN", "program": "dft", "energy_above_hull_meV_per_atom": 10, "band_gap_eV": 7.6, "band_gap_with_spin_orbit_eV": 7.35, "magnetic_order": "none"}, "notes_on_the_results": {"notes": ["The remaining notes are on the crystal's structure and ground state.", "The crystal lies 10 meV per atom above another structure of this formula, one built by analogy with a form of CsBe₂F₅, in space group P4_132."], "on_the_method": {"known_error": "In our tests on 19 halides to which it gave over 6 eV, HSE06 was 2 eV narrower than the measured gap on average."}}, "run_times": {"this_property": ["HSE06 single point with band energies, 2 runs (8 atoms): 7 s (48 k-points, bands at 4 k-points) and 7 s (30 k-points, bands at 2 k-points) on 16 vCPUs (Intel Xeon).", "HSE06+SOC single point with band energies (8 atoms, 30 k-points, bands at 2 k-points): 2.7 min on 16 vCPUs (Intel Xeon).", "Together these used 47 vCPU-minutes."]}}